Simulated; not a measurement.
{"formula": "Ba3SbN", "space_group": "P6_3/mmc", "property": "point defect", "of": {"defect": "Cr on Ba's site"}, "method": {"name": "HSE06 supercell at one k-point, with the atoms held where r²SCAN+rVV10 left them after a search in PBEsol, and corrected for its size", "program": "VASP 6.6.1, with our DFT code for the band gap and the permittivities, and pydefect 0.10.1 for the correction", "known_error": "Twelve levels of V to Ni in five semiconductors, none an oxide or halide, lay 0.2 eV too near the valence band on average and up to 0.75."}, "notes": ["Charges from +4 to 0 were calculated, in a supercell of 50 atoms whose images lie 10.0 Å apart. There, at one mean-value k-point, away from Γ, VASP relaxed 29 defect structures with PBEsol, and then, with r²SCAN+rVV10, the best at each charge that the defect held. A relaxation stops, often at its first step in the second functional, once it is predicted to gain under 4 meV more in the first or 8 meV in the second, and that gain is counted. One that runs out of steps may have up to 50 meV left. The size correction (after Kumagai and Oba) uses a static permittivity of 25 to 49 by axis.", "Only the nearest neighbours are listed, so longer bonds may be left out.", "The remaining notes are on the crystal's structure and ground state.", "Without spin–orbit coupling, a narrow gap in r²SCAN+rVV10 of a compound of Sb, Te, Hg or Tl can be too wide as well as too narrow."], "caution": "The crystal's structure or ground state is in some doubt; see the notes after the results.", "values": {"host_band_gap_eV": 1.43, "stable_charges": [2, 1, 0], "further_charges_may_be_stable": true, "transition_levels": [{"charges": "+2/+1", "above_valence_band_eV": 0.27, "below_conduction_band_eV": 1.16}, {"charges": "+1/0", "above_valence_band_eV": 0.67, "below_conduction_band_eV": 0.76}]}, "structure": {"cell": {"a": 7.529, "c": 6.627}, "sites": [["Ba", "6h", 0.8396, 0.6792, 0.25], ["Sb", "2c", "1/3", "2/3", 0.25], ["N", "2a", 0, 0, 0]], "relaxed_in": "r²SCAN+rVV10", "starting_structure": "a calculated one from the Materials Project"}, "ground_state": {"method": "r²SCAN+rVV10", "program": "our DFT code", "energy_above_hull_meV_per_atom": 0, "magnetic_order": "none"}, "notes_on_the_results": {"notes": ["VASP then ran HSE06 on four of the defect's structures and on the perfect cell, with the atoms held. Those are the states that were stable in r²SCAN or might become so, with any other spin that lay lowest in PBEsol but that neither of the two could hold, and the hybrid hasn't tested any other charge. The valence-band top is the perfect cell's highest level, moved by r²SCAN's step from its k-point to the true top, and the gap of 1.4 eV is HSE06's by our DFT code. These values leave out spin–orbit coupling, which narrows the ground state's gap by 0.09 eV.", "As the Fermi level rises through the gap, the defect's charge goes from +2 to +1, then 0. (+2/+1) lies 0.27 eV above the valence-band top and 1.16 eV below the conduction-band bottom. (+1/0) lies 0.67 eV above the valence-band top and 0.76 eV below the conduction-band bottom. No negative state was found to be stable in the gap.", "Counting from the valence-band top, the study from r²SCAN+rVV10's energies, in the same gap, has (+2/+1) at 0.44 eV; (+1/0) at 0.70 eV.", "At a charge of +2, with two unpaired electrons and 81% of the atoms' spin on one Cr, it has 2 N at 1.71 Å, where Ba had 2 N at 2.67 Å, and lies 1.1 Å off the site. At a charge of +1, with three unpaired electrons and 86% of the atoms' spin on one Cr, it has 2 N at 1.80 Å, where Ba had 2 N at 2.67 Å, and lies 1.1 Å off the site. At a charge of 0, with four unpaired electrons and 88% of the atoms' spin on one Cr, it has 2 N at 1.86 Å, where Ba had 2 N at 2.67 Å, and lies 0.9 Å off the site.", "At a charge of +4 and +2 at least one starting structure didn't settle, or rearranged the whole cell, and is left out. Where Cr has a partly filled d or f shell, its levels are less sure, since its structures and spins come from semilocal functionals, and a hybrid too can misplace such a shell. No run was made at a negative charge, since the search stops where PBEsol shows no level of the defect's own for more electrons, so such a state isn't ruled out. That near the valence-band top, and at so high a charge, (+2/+1) may not lie in the gap at all, given the error of the correction for the cell's size.", "The remaining notes are on the crystal's structure and ground state.", "Learned potentials relaxed some other structures of this formula and put them higher, and DFT didn't calculate them, so one may still be lower."]}, "run_times": {"this_property": ["Our DFT code, r²SCAN single point, 2 runs (10 atoms): 8 s (36 k-points) and 11 s (150 k-points) on 4 vCPUs.", "Our DFT code, r²SCAN single point with band energies, 2 runs (10 atoms, 36 k-points): 10 s (bands at 3 k-points) and 16 s (bands at 40 k-points) on 4 vCPUs (AMD EPYC).", "Our DFT code, HSE06 single point with band energies (10 atoms, 4×4×4 k-mesh, bands at 2 k-points): 89 s on 16 vCPUs (AMD EPYC).", "Our DFT code, r²SCAN single point with band energies (10 atoms, 80 k-points, bands at 4 k-points): 9 s on 4 vCPUs (AMD EPYC).", "Our DFT code, r²SCAN DFPT Γ-point phonons, permittivity and Born charges with their ground state (10 atoms, 80 k-points, 252-point k-mesh for the density and further k-points of its own for the field's response): 62 s on 16 vCPUs (AMD EPYC).", "pydefect, finite-size charge corrections, 29 runs: 2 to 3 s each on 4 vCPUs, summing to 66 s.", "Its runs, timed or not, include those on the perfect crystal, and the semilocal search for the defect's structures."]}}